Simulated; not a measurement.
{"formula": "Tl2MnSiS4", "space_group": "C2/c", "property": "effective masses", "method": {"name": "r²SCAN+rVV10 without spin–orbit coupling or phonons, as the bare bands' conductivity masses, averaged over each edge's carriers at 300 K", "program": "The DFT code and BoltzTraP2 26.3.1", "known_error": "We have no test on magnets or on bands as narrow as its holes', whose masses depend strongly on the functional, and whose real carriers often hop as small polarons."}, "notes": ["A carrier's mass is the harmonic mean over directions.", "The distance to the next band is the least at one k-point, among the states within 0.1 eV of the edge.", "The masses are averaged over magnetic domains.", "Spin–orbit coupling on its heavy atoms can change the masses markedly.", "The moments are held in their order, which a real crystal may have lost at 300 K. Another order, even of nearly the same energy, can halve or double a heavy mass.", "The remaining notes are on the crystal's structure and ground state.", "Without a U, the gap in r²SCAN+rVV10 of a compound with moments on an open d shell can be several times too narrow.", "With spin–orbit coupling a gap in r²SCAN+rVV10 is usually too narrow, so it needn't be nearer the real one than the gap without.", "r²SCAN+rVV10 can choose the wrong magnetic order, or give one to a crystal that really has none."], "caution": "The crystal's structure or ground state is in some doubt; see the notes after the results.", "values": {"electron_mass_mₑ": 1.4, "electron_masses_by_direction_mₑ": {"along b": 0.98, "at 10° from a": 1.4, "at 10° from the normal to the ab plane": 2.7}, "electron_density_of_states_mass_mₑ": 3.0, "effective_density_of_conduction_states_at_300_K_per_cm3": 1.3e+20, "distance_to_the_next_conduction_band_of_its_spin_eV": 0.0, "hole_mass_mₑ": 4.0, "hole_masses_by_direction_mₑ": {"at 13° from [101]": 2.9, "along b": 4.3, "at 8° from [10−1]": 5.6}, "hole_density_of_states_mass_mₑ": 6.0, "effective_density_of_valence_states_at_300_K_per_cm3": 3.7e+20, "distance_to_the_next_valence_band_of_its_spin_eV": 0.02}, "structure": {"cell": {"a": 12.747, "b": 5.916, "c": 11.76, "beta": 115.36}, "sites": [["Tl", "8f", 0.197, 0.1141, 0.1064], ["Mn", "4e", 0, 0.4264, 0.25], ["Si", "4e", 0, 0.9259, 0.25], ["S", "8f", 0.029, 0.2867, 0.6198], ["S", "8f", 0.1464, 0.1402, 0.3454]], "relaxed_in": "r²SCAN+rVV10", "starting_structure": "a calculated one from the Alexandria database"}, "ground_state": {"method": "r²SCAN+rVV10", "program": "dft", "energy_above_hull_meV_per_atom": 25, "magnetic_order": "antiferromagnetic"}, "notes_on_the_results": {"notes": ["The magnetic cell is twice as large as the crystal's primitive cell. That folds the bands, so the next band can be the same one, brought from another wavevector.", "The remaining notes are on the crystal's structure and ground state.", "The crystal's relaxation began in space group Fddd with 16 atoms in the primitive cell, and didn't keep that symmetry.", "Against the structure on which the magnetic orders were first compared, the lowest one's relaxation strains the crystal by up to 6.7% and shifts atoms by up to 1.56 Å.", "The ground state's band edges weren't searched for again with spin–orbit coupling, so its gap with that may be too wide."]}, "run_times": {"this_property": ["r²SCAN+rVV10 single point with band energies, 7 runs (32 atoms, 60 k-points, spin-polarised): from 32 s (bands at 43 k-points) to 4.8 min (bands at 320 k-points) on 16 vCPUs, summing to 14 min.", "BoltzTraP2, band interpolation and Boltzmann transport (32 atoms, 22 bands, 646 irreducible k-points): 32 s on 4 vCPUs (Intel Xeon).", "Together these used 3.8 vCPU-hours."]}}